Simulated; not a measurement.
{"formula": "Cu3AuZn2", "space_group": "C2/c", "property": "relaxed structure and formation energy", "method": {"name": "r²SCAN", "program": "dft", "known_error": "On alloys and other crystals with few anions or none in our tests, it missed measured formation enthalpies by 0.05 eV per atom and volumes by 1.5% on average. Its competing phases and elements may have used any of our builds. Put on one zero, their energies agreed within 0.13 meV per atom in nine of ten, but about one magnetic run in fifty ended in another state."}, "notes": ["A learned potential took the relaxation's first steps, and DFT finished it. No distortion of lower symmetry was looked for, except any that an order of spins or orbitals brings, so the crystal may be unstable against one.", "The values with spin–orbit coupling rest on a further run, with no atom moved. All the others leave it out.", "The hull is built from a list of measured and predicted phases of these elements, in the same method. Most of those were relaxed by a learned potential and then loosely by DFT, which in a few left the potential's cell as it was.", "In our tests the cohesive energies of 22 transition metals missed by 0.4 eV per atom on average, and a compound carries its elements' errors in proportion.", "The states at the Fermi level are averaged over about 0.1 eV.", "A label such as Cu1 counts that element's sites, in the structure's order.", "The formation energy is relative to fcc Cu, fcc Au and hcp Zn.", "Our list of phases has no other structure of this formula, so none was compared."], "structure": {"cell": {"a": 6.765, "b": 7.372, "c": 6.571, "beta": 100.66}, "sites": [["Cu", "4e", 0, 0.0795, 0.25], ["Cu", "8f", 0.2288, 0.0884, 0.9992], ["Au", "4e", 0, 0.4227, 0.25], ["Zn", "8f", 0.1255, 0.2409, 0.627]], "relaxed_in": "r²SCAN", "before_relaxation": {"source": "a calculated one from the Alexandria database", "space_group": "C2/c", "cell": {"a": 6.921, "b": 7.434, "c": 6.641, "beta": 99.87}, "sites": [["Cu", "4e", 0, 0.0806, 0.25], ["Cu", "8f", 0.2281, 0.0869, 0.998], ["Au", "4e", 0, 0.4261, 0.25], ["Zn", "8f", 0.1265, 0.2404, 0.6273]]}}, "values": {"formation_energy_eV_per_atom": -0.041, "energy_above_hull_meV_per_atom": 87, "cohesive_energy_eV_per_atom": 3.05, "band_gap_eV": 0.0, "states_at_fermi_level_per_eV_per_atom": 0.33, "unenhanced_sommerfeld_coefficient_mJ_per_K2_per_mol_of_atoms": 0.77, "density_g_per_cm3": 10.69, "volume_Å3_per_atom": 13.42, "magnetic_order": "none", "formation_energy_with_spin_orbit_eV_per_atom": -0.047, "band_gap_with_spin_orbit_eV": 0.0, "states_at_fermi_level_with_spin_orbit_per_eV_per_atom": 0.33, "dimensions_of_bonding": 3, "is_polar": false, "nearest_neighbours_Å": {"Cu–Cu": 2.38, "Cu–Au": 2.53, "Zn–Zn": 2.55}, "neighbours": {"Cu1": "4 Cu (2 at 2.38 and 2 at 2.46 Å), 1 Au at 2.53 Å and 6 Zn (2 at 2.68, 2 at 2.74 and 2 at 2.84 Å)", "Cu2": "3 Cu (1 at 2.38, 1 at 2.40 and 1 at 2.46 Å), 2 Au at 2.54 and 2.68 Å and 6 Zn at 2.64 to 2.94 Å", "Au": "5 Cu (1 at 2.53, 2 at 2.54 and 2 at 2.68 Å) and 6 Zn (4 at 2.79 and 2 at 2.81 Å)", "Zn": "2 Zn at 2.55 and 2.59 Å, 9 Cu at 2.64 to 2.94 Å and 3 Au (2 at 2.79 and 1 at 2.81 Å)"}, "shortest_distances_of_other_pairs_Å": {"Au–Au": 3.48}, "lowest_mixture_of_other_formulas": [{"formula": "Cu3Zn", "space_group": "I4/mmm", "share_of_atoms": 0.667, "formation_energy_eV_per_atom": -0.076, "structure_is_by_analogy": true}, {"formula": "AuZn", "space_group": "P2_13", "share_of_atoms": 0.333, "formation_energy_eV_per_atom": -0.232, "structure_is_by_analogy": true}], "energy_above_that_mixture_meV_per_atom": 87}, "notes_on_the_results": {"notes": ["The AuZn in the mixture lies 10 meV per atom below a measured form, which is in space group Pm-3m (COD 1510322).", "No lower state came from starting with parallel spins."]}, "run_times": {"relaxation_and_ground_state": ["The learned potential PET-MAD, first guess at the structure, which DFT may not use (12 atoms): 12 s on 4 vCPUs (Intel Xeon).", "r²SCAN single point, 2 runs (12 atoms): 23 s (192 k-points, light settings) and 28 s (60 k-points, spin-polarised) on 4 vCPUs (Intel Xeon).", "r²SCAN single point, 3 runs (12 atoms): from 5 s (192 k-points, spin-polarised, light settings) to 32 s (600 k-points) on 16 vCPUs, summing to 46 s.", "r²SCAN relaxation, 2 runs (12 atoms, 5 steps): 13 s (252 k-points) and 38 s (600 k-points) on 16 vCPUs (Intel Xeon).", "r²SCAN single point with band energies (12 atoms, 288 k-points, bands at 399 k-points): 48 s on 16 vCPUs (Intel Xeon).", "r²SCAN single point with density of states (12 atoms, 147 k-points, 1,176-point k-mesh for the density of states): 22 s on 16 vCPUs (Intel Xeon).", "r²SCAN+SOC single point with density of states (12 atoms, 147 k-points, 1,176-point k-mesh for the density of states): 34 s on 16 vCPUs (AMD EPYC).", "Together these used 58 vCPU-minutes."]}}